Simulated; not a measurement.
{"formula": "BiCdS2Br", "space_group": "C2/m", "property": "point defect", "of": {"defect": "Li on Cd's site", "site": ["Cd", "2c", 0, 0, 0.5]}, "method": {"name": "r²SCAN supercell at one k-point, searched from several starting structures in PBEsol, corrected for its size, and set against HSE06's band edges", "program": "VASP 6.6.1, with our DFT code for the band edges and the permittivity, and pydefect 0.10.1 for the correction", "known_error": "Twenty-four acceptors' levels were 0.26 eV from measured ones on average, and mostly too deep; formation energies were 0.5 eV off for Schottky and Frenkel pairs, nearly all in halides, and a like calculation of neutral oxygen vacancies was 0.8 eV off."}, "notes": ["Charges from +1 to −1 were calculated, in a supercell of 50 atoms whose images lie 9.7 Å apart. There, at one mean-value k-point, away from Γ, VASP relaxed nine defect structures with PBEsol, and then, with r²SCAN, the best at each charge that the defect held. A relaxation stops, often at its first step in the second functional, once it is predicted to gain under 4 meV more in the first or 8 meV in the second, and that gain is counted. One that runs out of steps may have up to 50 meV left. The size correction (after Kumagai and Oba) uses a static permittivity of 15 to 53 by axis. Of two sites it is on the one that is lowest at a charge of −1, by 0.08 eV in PBEsol. Its other charges were started only there, and on another site its levels may differ.", "Only the nearest neighbours are listed, so longer bonds may be left out. In such a compound of Bi, HSE06's gap may be too wide as well as too narrow, and the levels' depths err with it. The edges' error also passes into the formation energies of charged states, and of those with a shallow or localised carrier.", "The remaining notes are on the crystal's structure and ground state.", "Without spin–orbit coupling, the gap in r²SCAN of a compound of Pb, Bi or Po can be far wider than the real one, as it is in PbTe and Bi₂Te₃.", "With spin–orbit coupling a gap in r²SCAN is usually too narrow, so it needn't be nearer the real one than the gap without."], "caution": "Some of these results are doubtful; see the notes after them.", "values": {"host_band_gap_eV": 2.58, "stable_charges": [0, -1], "further_charges_may_be_stable": true, "transition_levels": [{"charges": "0/-1", "above_valence_band_eV": null, "below_conduction_band_eV": null}], "formation_energy_with_fermi_level_at_valence_band_top_eV": {"0": null, "-1": 1.64}, "formation_energy_with_fermi_level_in_mid_gap_eV": 0.35, "growth_for_these_energies": {"favours_the_defect": "most", "chemical_potentials_from_elements_at_0_K_eV": {"Li": -2.4, "Cd": -1.23}, "in_equilibrium_with": ["Br₂ gas at 1000 K and 1 bar", "solid CdS from the Materials Project", "solid Bi₂S₃ from the Materials Project", "solid LiBr from the Materials Project"]}}, "structure": {"cell": {"a": 13.073, "b": 4.03, "c": 9.656, "beta": 91.58}, "sites": [["Bi", "4i", 0.283, 0, 0.1941], ["Cd", "2a", 0, 0, 0], ["Cd", "2c", 0, 0, 0.5], ["S", "4i", 0.0812, 0, 0.7564], ["S", "4i", 0.3563, 0, 0.9464], ["Br", "4i", 0.3625, 0, 0.57]], "relaxed_in": "r²SCAN", "starting_structure": "a measured one from the Crystallography Open Database"}, "ground_state": {"method": "r²SCAN", "program": "our DFT code", "energy_above_hull_meV_per_atom": 0, "magnetic_order": "none"}, "notes_on_the_results": {"notes": ["Aligned by the mean electrostatic potential, HSE06's valence-band top lies 0.36 eV below r²SCAN's, and its conduction-band bottom 0.09 eV above r²SCAN's, whose gap is 2.13 eV with the supercell's settings. These values leave out spin–orbit coupling, which narrows the ground state's gap by 0.43 eV. Unless it is said below, a deep level stays put while those edges move, so its depth changes by that edge's shift.", "The level (0/−1) isn't settled: at a charge of 0, the search for a trapped hole found only one that has at most a quarter of its orbital on any one atom, and whose depth this method can't give. It isn't known whether the defect can turn positive.", "At a charge of −1, it has 2 S at 2.67 Å and 4 Br at 2.77 to 2.82 Å, where Cd had 2 S at 2.67 Å and 4 Br at 2.80 Å.", "These further numbers aren't settled. A state at a charge of 0 isn't counted, since a carrier might trap itself more deeply. If it is counted, then by r²SCAN's own states, at +1, 0 and −1, (0/−1) lies 0.18 eV inside the valence band. A carrier in a wide orbital is counted from its band edge there, and moves with it from r²SCAN to HSE06. The energy of a hole in a wide orbital depends on the cell. At its one k-point, the perfect crystal's highest filled level lies 0.28 eV below the valence-band top. At a charge of 0 the search for a trapped hole found one that is bound by 0.12 eV, but only 22% of it lies on its leading atom. The distortion that traps the hole costs 0.28 eV, so that its light would peak at 2.18 eV.", "These numbers aren't settled, and are only for information. With the Fermi level at the valence-band top, the formation energy came out at 1.62 eV or less at a charge of 0. A bound isn't a run's energy, but that of the next charge with a weakly bound carrier added.", "With the Fermi level at the valence-band top, the formation energy is 2.09 eV at a charge of +1. By these runs that charge is never stable, and in a larger cell the defect may not keep it.", "Br₂ is taken as no richer than at 1000 K and 1 bar, and all else is at 0 K. With the Fermi level less than 0.94 eV below the conduction-band bottom its energy is below zero, so it would form until it had pushed the Fermi level back."]}, "run_times": {"this_property": ["Our DFT code, r²SCAN single point, 2 runs (10 atoms): 8 s (40 k-points) and 15 s (162 k-points) on 4 vCPUs (AMD EPYC).", "Our DFT code, HSE06 single point with band energies (10 atoms, 48 k-points, bands at 1 k-point): 42 s on 16 vCPUs (AMD EPYC).", "Our DFT code, r²SCAN single point with band energies (10 atoms, 96 k-points, bands at 4 k-points): 19 s on 4 vCPUs (Intel Xeon).", "Our DFT code, r²SCAN DFPT Γ-point phonons, permittivity and Born charges with their ground state (10 atoms, 60 k-points, further k-points of its own for the field's response): 53 s on 16 vCPUs (AMD EPYC).", "pydefect, finite-size charge corrections, 16 runs: 2 to 3 s each on 4 vCPUs, summing to 38 s.", "Its runs, timed or not, include those on the perfect crystal, and any on an element, but not those behind its hull of competing phases."]}}